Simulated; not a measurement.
{"formula": "BaPtGe", "space_group": "Pnma", "property": "orbital make-up of the electronic states", "method": {"name": "r²SCAN, with Löwdin's projections of the states", "program": "our DFT code", "known_error": "In our tests on 61 crystals, our DFT code and VASP agreed within 0.05 eV on a centre and 1 point on a share nine times in ten, but another choice of orbitals often changes a share by 10 to 60% of itself, and typically moves a centre by 0.1 eV, or by 0.3 for an early metal's d and 0.7 for a metal's p."}, "notes": ["Our DFT code projects the states on free atoms' orbitals, made orthogonal by Löwdin's method, and our own script averages over energy, so counts and shares are approximate.", "A shell's centre is the mean energy of the middle 80% of its filled states, over all its element's atoms, and its marks are the means around their 10% and 90% points. Its count includes its share of the bonds, so a formally empty shell has one too.", "Energies are from the Fermi level, and states are counted down to −12 eV, or −17 for Ba 5p, Ge 4s and Ge 4p. A shell may have gaps between its marks, so its centre is a mean and needn't be a level. Weight in a distant band can pull a mark far out, and the centre too.", "Densities of states are of both spins, and are converged to about 5%, except beside narrow peaks and in dips. Those at the Fermi level are averaged over about 0.1 eV, so beside a steep edge they take in its tail.", "The rest of the states lies in shells that aren't named, such as most elements' outer s, or in no orbital, as between the atoms. Most metals' empty p shells aren't projected on, so their neighbours' counts and shares take in part of that weight.", "The empty d shell of Ba is projected on for the shares, and not for the counts.", "The d shell of Ba is wide enough to take in part of the neighbours' states, so its weight at the Fermi level can be too high.", "These states are calculated without spin–orbit coupling, which would split Ba 5p and Pt 5d."], "caution": "The crystal's structure or ground state is in some doubt; see the notes after the results.", "values": {"filled_shells": {"Ba 5p": {"electrons_per_atom": 6.0, "centre_eV": -13.82, "lower_mark_eV": -14.1, "upper_mark_eV": -13.5}, "Pt 5d": {"electrons_per_atom": 9.1, "centre_eV": -3.38, "lower_mark_eV": -5.2, "upper_mark_eV": -1.9}, "Ge 4s": {"electrons_per_atom": 1.7, "centre_eV": -8.35, "lower_mark_eV": -9.8, "upper_mark_eV": -2.8}, "Ge 4p": {"electrons_per_atom": 3.3, "centre_eV": -2.47, "lower_mark_eV": -5.5, "upper_mark_eV": -0.4}}, "states_at_the_fermi_level_per_eV_per_atom": 0.22, "mean_states_per_eV_per_atom_in_ranges_from_the_fermi_level": {"−1.5 to 0 eV": 0.51, "−0.3 to 0 eV": 0.42, "0 to 0.3 eV": 0.21, "0 to 1.5 eV": 0.47}, "shares_at_the_fermi_level_percent": {"Ge 4p": 45, "Ba 5d": 25, "Pt 5d": 21, "Ge 4s": 2, "the rest": 7}, "states_at_the_fermi_level_per_eV_per_atom_of_its_element": {"Ba 5d": 0.17, "Pt 5d": 0.14, "Ge 4s": 0.014, "Ge 4p": 0.3}}, "structure": {"cell": {"a": 6.264, "b": 4.42, "c": 11.883}, "sites": [["Ba", "4c", 0.1274, 0.25, 0.144], ["Pt", "4c", 0.1206, 0.25, 0.4566], ["Ge", "4c", 0.3697, 0.25, 0.8712]], "relaxed_in": "r²SCAN", "starting_structure": "a guess, made by putting other elements into another crystal's structure, and relaxing or resizing it with learned potentials"}, "ground_state": {"method": "r²SCAN", "program": "our DFT code", "energy_above_hull_meV_per_atom": 114, "magnetic_order": "none"}, "notes_on_the_results": {"notes": ["Within 1.5 eV of the Fermi level the density of states, per eV and atom and averaged over about 0.1 eV, is highest (0.88) at −0.35 eV. It stays above half of that from −0.58 to −0.18 eV. Within 1.5 eV of the Fermi level it is lowest (0.20) at +0.05 eV.", "The remaining notes are on the crystal's structure and ground state.", "The crystal lies 114 meV per atom above another structure of this formula, a measured one (COD 1527354) in space group P2_13."]}, "run_times": {"this_property": ["Our DFT code, r²SCAN single point with density of states, 2 runs (12 atoms, 144 k-points, 990-point k-mesh for the density of states): 74 to 81 s each on 16 vCPUs (Intel Xeon).", "Of these, the runs added for the analysis of the shells (methods run: r²SCAN) used 20 vCPU-minutes.", "Of these, the runs added for the analysis of the Fermi level (methods run: r²SCAN) used 22 vCPU-minutes.", "A calculation may also rest on runs that weren't added for it."]}}